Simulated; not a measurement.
{"formula": "CoFeCrO4", "space_group": "P4_1", "property": "band gap", "method": {"name": "HSE06, without phonons or spin–orbit coupling", "program": "dft", "known_error": "In our tests on 44 magnetic insulators of 3d metals, HSE06 missed the measured gap, mostly an edge of absorption, by 0.7 eV on average, and was usually too wide."}, "notes": ["The least direct gap is taken within one spin.", "Excitations within a partly filled d shell can absorb light far below this gap.", "The remaining notes are on the crystal's structure and ground state.", "r²SCAN+U can choose the wrong magnetic order, or give one to a crystal that really has none.", "With a U, an order of the d orbitals can distort a crystal far more than it really does."], "values": {"band_gap_eV": 2.95, "gap_type": "between opposite spins", "valence_top_at": "A", "conduction_bottom_at": "Γ", "least_direct_gap_eV": 3.08, "least_direct_gap_at": "Γ", "sizes_of_the_largest_moments_within_atomic_spheres_μB": {"Fe": 3.81, "Co": 2.57, "Cr": 2.4}}, "structure": {"cell": {"a": 5.919, "c": 8.321}, "sites": [["Co", "4a", 0.0001, 0.245, 0], ["Fe", "4a", 0.2533, 0.2545, 0.376], ["Cr", "4a", 0.2476, 0.5004, 0.7514], ["O", "4a", 0.0122, 0.2643, 0.7514], ["O", "4a", 0.0149, 0.7401, 0.7514], ["O", "4a", 0.2598, 0.5152, 0.5128], ["O", "4a", 0.2623, 0.4871, 0.9889]], "relaxed_in": "r²SCAN+U (U = 2.3 eV on Co, 2.5 eV on Fe and 1 eV on Cr)", "starting_structure": "a calculated one from the Open Quantum Materials Database"}, "ground_state": {"method": "r²SCAN+U", "program": "dft", "energy_above_hull_meV_per_atom": 11, "band_gap_eV": 2.09, "magnetic_order": "ferrimagnetic"}, "notes_on_the_results": {"notes": ["The valence top is in the minority spin, and the conduction bottom in the other.", "The remaining notes are on the crystal's structure and ground state.", "The crystal's structure is within 0.1 Å of space group P4_122.", "The crystal's relaxation began in space group P4_122 with 28 atoms in the primitive cell, and didn't keep that symmetry."]}, "run_times": {"this_property": ["HSE06 single point with band energies (28 atoms, 32 k-points, bands at 3 k-points, spin-polarised): 3.2 min on 16 vCPUs (Intel Xeon)."]}}